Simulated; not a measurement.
{"formula": "CaNiP2O7", "space_group": "P-1", "property": "electronic permittivity and Born charges", "method": {"name": "HSE06 perturbation theory, with the ions held, on the structure from r²SCAN+U (U = 2.4 eV on Ni), in its magnetic order", "program": "dft", "known_error": "In our tests of HSE06 on 15 magnetic insulators, beside four in which it gave no value or didn't finish, the electronic permittivity was typically 6% from the measured one, and no crystal's mean error was much over 10%, except in two compounds of Eu, whose values were 20 and 51% too high."}, "notes": ["The indices and the reflectance, at normal incidence, hold well below the gap and above the vibrations, and the polarisability is by Clausius and Mossotti's relation. A single permittivity is a mean over directions, and the single index and the reflectance follow from the mean electronic permittivity. The principal indices are listed lowest first, and the birefringence is their spread.", "Tensors have x along a and y in the plane of a and b, and a Born tensor is that of the atom at its site's listed position, with a row for each direction of the field. An element's sites are numbered in the structure's order.", "The structure's stability wasn't tested in HSE06.", "The remaining notes are on the crystal's structure and ground state.", "In our tests on oxides of divalent Mn or Ni, the gap in r²SCAN with a U was mostly too narrow, by up to 1.8 eV.", "r²SCAN+U can choose the wrong magnetic order, or give one to a crystal that really has none."], "structure": {"cell": {"a": 6.4, "b": 6.512, "c": 6.576, "alpha": 66.28, "beta": 87.6, "gamma": 82.68}, "sites": [["Ca", "2i", 0.1358, 0.2341, 0.3149], ["Ni", "2i", 0.3532, 0.4003, 0.7215], ["P", "2i", 0.1412, 0.7316, 0.2483], ["P", "2i", 0.3738, 0.8605, 0.8286], ["O", "2i", 0.0303, 0.3923, 0.7901], ["O", "2i", 0.0644, 0.8833, 0.3636], ["O", "2i", 0.2228, 0.8953, 0.0176], ["O", "2i", 0.2715, 0.7056, 0.7535], ["O", "2i", 0.3277, 0.5511, 0.3658], ["O", "2i", 0.3776, 0.1012, 0.656], ["O", "2i", 0.4113, 0.246, 0.0609]], "relaxed_in": "r²SCAN+U (U = 2.4 eV on Ni)", "starting_structure": "a measured one from the Crystallography Open Database"}, "values": {"electronic_permittivity": 2.87, "refractive_index": 1.69, "principal_refractive_indices": [1.684, 1.693, 1.707], "birefringence": 0.024, "reflectance_below_the_gap": 0.066, "electronic_polarisability_Å3_per_formula_unit": 11.4, "electronic_permittivity_tensor": [[2.87, 0.01, -0.01], [0.01, 2.91, -0.01], [-0.01, -0.01, 2.84]], "born_charges_e": [{"site": "Ca", "mean": 2.51, "tensor": [[2.49, -0.01, -0.19], [0, 2.63, 0.05], [-0.06, 0.07, 2.42]]}, {"site": "Ni", "mean": 2.3, "tensor": [[2.3, 0.07, 0.1], [-0.01, 2.37, -0.01], [0.01, 0, 2.22]]}, {"site": "P1", "mean": 3.61, "tensor": [[3.77, 0.06, -0.1], [-0.18, 3.49, 0.22], [-0.02, -0.33, 3.57]]}, {"site": "P2", "mean": 3.59, "tensor": [[3.52, -0.14, 0.02], [0.32, 3.64, -0.34], [-0.04, 0.17, 3.62]]}, {"site": "O1", "mean": -1.72, "tensor": [[-2.33, -0.49, -0.07], [-0.32, -1.68, -0.03], [-0.07, 0.04, -1.15]]}, {"site": "O2", "mean": -1.71, "tensor": [[-1.36, 0.17, 0.25], [0.15, -2.23, -0.42], [0.19, -0.38, -1.53]]}, {"site": "O3", "mean": -1.81, "tensor": [[-1.6, 0.13, 0.92], [0.15, -1.17, -0.11], [0.92, -0.07, -2.66]]}, {"site": "O4", "mean": -1.67, "tensor": [[-1.51, -0.3, -0.17], [-0.52, -2.29, -0.27], [-0.3, -0.41, -1.21]]}, {"site": "O5", "mean": -1.75, "tensor": [[-2.07, 0.32, -0.29], [0.28, -1.39, 0.26], [-0.32, 0.36, -1.77]]}, {"site": "O6", "mean": -1.69, "tensor": [[-1.18, -0.12, -0.05], [-0.09, -2.17, 0.52], [-0.05, 0.52, -1.71]]}, {"site": "O7", "mean": -1.67, "tensor": [[-2.03, 0.3, -0.41], [0.23, -1.19, 0.13], [-0.27, 0.03, -1.79]]}]}, "ground_state": {"method": "r²SCAN+U", "program": "dft", "energy_above_hull_meV_per_atom": 5, "magnetic_order": "antiferromagnetic"}, "run_times": {"this_property": ["HSE06 single point (44 atoms, 8 k-points, spin-polarised): 52 s on 16 vCPUs (AMD EPYC).", "HSE06 DFPT permittivity and Born charges with their ground state (44 atoms, 8 k-points, spin-polarised): 31 min on 32 vCPUs (AMD EPYC).", "Together these used 17 vCPU-hours."]}}